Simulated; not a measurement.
{"formula": "Ca3Al3SbSi2O14", "space_group": "P321", "property": "surface energy and band edges", "of": {"face": "(1 0 -1 1)", "terminations": ["Ca, with 2 O at 0.19 Å beneath it as cut", "O, with Al at 0.47 Å beneath it as cut"]}, "method": {"name": "r²SCAN on a slab", "program": "dft"}, "notes": ["The cut breaks 13.2 Ca–O (2.38 to 2.85 Å), 2.9 Al–O (1.76 Å), 1.5 Sb–O (1.97 Å) and 1.5 Si–O (1.64 Å) bonds per nm², for the two new faces together.", "The slab's two sides differ, so its energy and stress are their means, and any pair of numbers is in the order of the terminations.", "The slab is bare and stoichiometric. A learned potential (PET-OMat) chose its cut.", "The values leave out spin–orbit coupling.", "The remaining notes are on the crystal's structure and ground state.", "The gap in r²SCAN is typically 20 to 30% too narrow, by our tests."], "caution": "Some of these results are doubtful; see the notes after them.", "values": {"mean_surface_energy_J_per_m2": null, "ionisation_energy_eV": null, "electron_affinity_eV": null}, "structure": {"cell": {"a": 8.019, "c": 4.92}, "sites": [["Ca", "3e", 0.4254, 0, 0], ["Al", "3f", 0.7441, 0, 0.5], ["Sb", "1a", 0, 0, 0], ["Si", "2d", "1/3", "2/3", 0.4586], ["O", "2d", "1/3", "2/3", 0.7836], ["O", "6g", 0.0928, 0.227, 0.7608], ["O", "6g", 0.1562, 0.6849, 0.323]], "relaxed_in": "r²SCAN", "starting_structure": "a calculated one from the Materials Cloud three-dimensional crystals database, as copied in the data set Massive Atomic Diversity", "slab": {"atoms": 115, "thickness_A": 20.1, "surface_cell": {"a": 8.02, "b": 9.41, "gamma": 115.2}}}, "ground_state": {"method": "r²SCAN", "program": "dft", "energy_above_hull_meV_per_atom": 3, "magnetic_order": "none"}, "notes_on_the_results": {"notes": ["As cut, the slab has an electric field inside, from a polar cut or from charge that passes between its sides, and it wasn't relaxed. Another termination of this face needn't have one. Such a field tilts a slab's levels, and makes its energy depend on its thickness. So its figures are unreliable, and none is given as a value."], "on_the_method": {"known_error": "None applies, since it gives no value."}}, "run_times": {"this_property": ["The learned potential PET-OMat, first guess at the structure, which DFT may not use (23 atoms): 11 s on 4 vCPUs (Intel Xeon).", "The learned potential PET-OMat, screening and relaxations of candidate slabs, 5 runs (at most 128 atoms): from 95 s (1 face) to 9.8 min (13 faces) on 16 vCPUs, summing to 19 min.", "r²SCAN relaxation in a fixed cell (46 atoms, 8 k-points, cell with vacuum, 7 steps): 73 s on 4 vCPUs (Intel Xeon 6975P-C).", "r²SCAN relaxation in a fixed cell, 3 runs (cell with vacuum): from 50 s (69 atoms, 8 k-points, 7 steps) to 2.2 min (138 atoms, 4 k-points, 8 steps) on 16 vCPUs (AMD EPYC), summing to 4.6 min.", "r²SCAN single point, 10 runs: from 21 s (23 atoms, 72 k-points) to 4.9 min (23 atoms, 714 k-points) on 4 vCPUs, summing to 17 min.", "r²SCAN single point, 19 runs: from 38 s (69 atoms, 15 k-points, cell with vacuum) to 8.4 min (138 atoms, 36 k-points, cell with vacuum) on 16 vCPUs (AMD EPYC), summing to 72 min.", "r²SCAN single point with band energies, 2 runs (cell with vacuum): 1.9 min (69 atoms, 15 k-points, bands at 22 k-points) and 4.3 min (138 atoms, 9 k-points, bands at 14 k-points) on 16 vCPUs (AMD EPYC).", "r²SCAN single point with band energies, 2 runs (23 atoms, 36 k-points, bands at 1 k-point): 14 s each on 4 vCPUs (AMD EPYC).", "HSE06 single point with band energies (23 atoms, 36 k-points, bands at 3 k-points): 38 s on 16 vCPUs (Intel Xeon).", "HSE06 single point (46 atoms, 6 k-points, cell with vacuum): 10 min on 16 vCPUs (AMD EPYC).", "Together these used 31 vCPU-hours.", "These runs were for 8 cuts of its faces together."]}}